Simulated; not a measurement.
{"formula": "ZrTiPt6", "space_group": "P4/mmm", "property": "Bader charges", "method": {"name": "r²SCAN, with Bader's analysis of the density", "program": "our DFT code", "known_error": "In our tests on over 100 crystals, our DFT code's and VASP's mean charges of an element differed by 0.01 e in the median, and by about 0.3 e at most, in perchlorates, where our DFT code's match a calculation with all the electrons."}, "notes": ["Sites are numbered by element in the order of the structure's list, and are given only where an element's atoms differ by 0.05 e or more.", "A Bader charge is not an oxidation state: in a salt it's usually smaller, and in an alloy it also counts how the atoms share the space.", "Our own script averages the atoms' charges, and gives any maximum of the density on a bond between two like atoms of a non-metal or metalloid to those atoms.", "Electrons between the atoms, as in an electride, count as an atom's unless the density has a maximum there.", "The values leave out spin–orbit coupling."], "values": {"mean_charges_e": {"Zr": 1.96, "Ti": 1.7, "Pt": -0.61}, "charges_of_unlike_sites_e": {"Pt1": -0.67, "Pt2": -0.54, "Pt3": -0.61}, "mean_basin_volumes_Å3": {"Zr": 11.4, "Ti": 8.9, "Pt": 17.5}}, "structure": {"cell": {"a": 3.975, "c": 7.936}, "sites": [["Zr", "1a", 0, 0, 0], ["Ti", "1b", 0, 0, 0.5], ["Pt", "1c", 0.5, 0.5, 0], ["Pt", "1d", 0.5, 0.5, 0.5], ["Pt", "4i", 0, 0.5, 0.2572]], "relaxed_in": "r²SCAN", "starting_structure": "a calculated one from the Alexandria database"}, "ground_state": {"method": "r²SCAN", "program": "our DFT code", "energy_above_hull_meV_per_atom": 14, "magnetic_order": "none"}, "run_times": {"this_property": ["Our DFT code, r²SCAN single point with Bader charges (8 atoms, 810 k-points): 32 s on 4 vCPUs (AMD EPYC)."]}}